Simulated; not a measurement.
{"formula": "BaLaZrN3", "space_group": "P2_1/m", "property": "spin–orbit splittings at the band edges", "method": {"name": "r²SCAN with spin–orbit coupling", "program": "dft", "known_error": "In our tests on 11 semiconductors with no atom heavier than tellurium, r²SCAN's split-off energies were typically 5% under the measured ones (in Carrier and Wei, arXiv:cond-mat/0403409), while its gaps are usually too narrow, and its spin splittings have had only one test against measurement (Sakano et al., arXiv:1205.3005)."}, "notes": ["The bands, and so the gap, were made self-consistent with spin–orbit coupling, with no atom moved.", "The crystal has an inversion, which with time reversal keeps every level twofold, so no band's spins are split.", "The remaining notes are on the crystal's structure and ground state.", "The gap in r²SCAN is typically 20 to 30% too narrow, by our tests."], "structure": {"cell": {"a": 6.348, "b": 3.802, "c": 9.007, "beta": 102.67}, "sites": [["Ba", "2e", 0.137, 0.25, 0.186], ["La", "2e", 0.7413, 0.25, 0.4581], ["Zr", "2e", 0.3802, 0.25, 0.8538], ["N", "2e", 0.0802, 0.25, 0.6659], ["N", "2e", 0.5469, 0.25, 0.6775], ["N", "2e", 0.6824, 0.25, 0.0534]], "relaxed_in": "r²SCAN", "starting_structure": "a calculated one from the Alexandria database"}, "values": {"r²SCAN_gap_without_the_coupling_eV": 1.17, "r²SCAN_gap_with_the_coupling_eV": 1.17, "valence_top_at": "Γ", "conduction_bottom_at": "Γ", "valence_spin_splitting_meV": 0, "valence_spin_splitting_coefficient_α_eV_Å": 0, "conduction_spin_splitting_meV": 0, "conduction_spin_splitting_coefficient_α_eV_Å": 0}, "ground_state": {"method": "r²SCAN", "program": "dft", "energy_above_hull_meV_per_atom": 54, "magnetic_order": "none"}, "notes_on_the_results": {"notes": ["Without the coupling, neither edge is a threefold level that lies clear of the other bands, so no split-off energy is given."]}, "run_times": {"this_property": ["r²SCAN+SOC single point with band energies (12 atoms, 48 k-points, with a search for the band edges over many further k-points): 20 s on 16 vCPUs (AMD EPYC)."]}}